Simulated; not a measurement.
{"formula": "VPd4Ag", "space_group": "Pmmm", "property": "magnetic ordering temperature, exchange couplings and magnons", "method": {"name": "r²SCAN linear response, with a classical Monte Carlo", "program": "The DFT code and UppASD 6.0.2"}, "notes": ["The spins are turned slightly, with all the electrons free to relax, and the energy is mapped on E = −Σ J e·e over pairs of unit vectors, so a positive J favours parallel spins.", "The Curie–Weiss temperature is much rougher than an ordering temperature, and can have the wrong sign where couplings compete.", "A coupling's neighbours are the number of such pairs that an atom of its first site has, on average.", "The remaining notes are on the crystal's structure and ground state.", "r²SCAN can give a metal moments that are too large, or that the real one lacks, and can choose the wrong order."], "caution": "Some of these results are doubtful; see the notes after them.", "values": {"neel_temperature_K": 296, "mean_field_temperature_K": 518, "curie_weiss_temperature_K": -402, "model_keeps_the_order": true, "magnon_bandwidth_meV": 202, "fastest_magnon_speed_km_per_s": 93, "mean_spins_with_what_they_induce_μB": {"V": 1.55}, "chief_couplings": [{"pair": "V–V", "distance_Å": 2.77, "neighbours": 2, "spins": "opposed", "J_meV": -46.6}, {"pair": "V–V", "distance_Å": 3.92, "neighbours": 2, "spins": "opposed", "J_meV": -6.9}, {"pair": "V–V", "distance_Å": 4.8, "neighbours": 4, "spins": "parallel", "J_meV": 2.2}, {"pair": "V–V", "distance_Å": 5.55, "neighbours": 2, "spins": "parallel", "J_meV": 5.0}, {"pair": "V–V", "distance_Å": 8.31, "neighbours": 2, "spins": "parallel", "J_meV": -3.5}, {"pair": "V–V", "distance_Å": 8.31, "neighbours": 2, "spins": "opposed", "J_meV": -1.5}, {"pair": "V–V", "distance_Å": 8.31, "neighbours": 4, "spins": "opposed", "J_meV": 1.2}, {"pair": "V–V", "distance_Å": 9.19, "neighbours": 4, "spins": "opposed", "J_meV": -1.4}, {"pair": "V–V", "distance_Å": 9.19, "neighbours": 4, "spins": "parallel", "J_meV": 0.1}]}, "structure": {"cell": {"a": 2.774, "b": 3.916, "c": 8.306}, "sites": [["V", "1a", 0, 0, 0], ["Pd", "2q", 0, 0, 0.3224], ["Pd", "2t", 0.5, 0.5, 0.1589], ["Ag", "1h", 0.5, 0.5, 0.5]], "relaxed_in": "r²SCAN", "starting_structure": "a calculated one from the Alexandria database"}, "ground_state": {"method": "r²SCAN", "program": "dft", "energy_above_hull_meV_per_atom": 31, "magnetic_order": "antiferromagnetic"}, "notes_on_the_results": {"notes": ["In this calculation it is a metal.", "All of one atom's couplings add up to: V +134 meV. In such a sum each counts as positive where it favours this order. The model fades them out between 12 and 24 Å, and each sum is of the faded ones, though the chief couplings are given whole. In the model, parallel spins lie 119 meV per spin above this order, with the structure held.", "In the model this order is stable against every small turn, so no spiral, canting or other order lies lower.", "The magnons are from linear spin-wave theory without anisotropy. The long waves' speed in the slowest direction couldn't be settled. The higher magnons would be broadened by the electrons' spin flips.", "The response is on a k-mesh of 486 points, with a smearing of 0.1 eV.", "A metal's distant couplings converge slowly. In our test on 142 metals of up to 16 atoms, by the force theorem, a k-mesh 1.5 times as fine, with the couplings faded out by 36 Å, changed the mean-field temperature by a median 1%. It changed those stiffnesses and magnon speeds that we would give as values by a median 3%, and one in ten by over 14%, and it reversed the order's stability against small turns in 9 of the metals."]}, "run_times": {"this_property": ["r²SCAN single point (12 atoms, 96 k-points, spin-polarised, light settings): 25 s on 4 vCPUs (Intel Xeon).", "r²SCAN single point with exchange couplings (12 atoms, 486 k-points, spin-polarised): 12 min on 8 vCPUs (Intel Xeon).", "UppASD, classical Heisenberg Monte Carlo temperature scan with the model's ground state and spin waves (2 spins and 632 couplings per cell, supercells of some thousands of spins): 6.2 min on 2 vCPUs (AMD EPYC).", "Together these used 1.8 vCPU-hours."]}}